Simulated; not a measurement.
{"formula": "Ac2H5", "space_group": "I4_1/amd", "property": "band gap", "method": {"name": "HSE06, without phonons or spin–orbit coupling, but for the values that name the coupling", "program": "dft", "known_error": "In our tests HSE06 closed several narrow gaps, of up to 0.3 eV, and an optical one of 0.75 eV. A zero can also be false where the real crystal has a lower symmetry."}, "structure": {"origin_choice": 2, "cell": {"a": 5.813, "c": 11.938}, "sites": [["Ac", "8e", 0, 0.25, 0.1221], ["H", "4a", 0, 0.75, 0.125], ["H", "16f", 0.2657, 0, 0]], "relaxed_in": "r²SCAN", "starting_structure": "a guess, made by putting other elements into another crystal's structure, and relaxing or resizing it with learned potentials"}, "values": {"band_gap_eV": 0.0, "band_gap_with_spin_orbit_eV": 0.0}, "ground_state": {"method": "r²SCAN", "program": "dft", "energy_above_hull_meV_per_atom": 1, "band_gap_eV": 0.0, "band_gap_with_spin_orbit_eV": 0.0, "magnetic_order": "none"}, "notes_on_the_results": {"notes": ["When HSE06 is made self-consistent with spin–orbit coupling, there is still no gap."]}, "run_times": {"this_property": ["HSE06 single point with band energies (14 atoms, 75 k-points, bands at 7 k-points): 21 s on 16 vCPUs (Intel Xeon).", "r²SCAN+SOC single point with band energies (14 atoms, 147 k-points, with a search for the band edges over many further k-points): 97 s on 16 vCPUs (Intel Xeon).", "HSE06+SOC single point with band energies (14 atoms, 75 k-points, bands at 3 k-points): 37 min on 32 vCPUs (Intel Xeon).", "Together these used 20 vCPU-hours."]}}